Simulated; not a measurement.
{"material": "amorphous SiO₂/largely crystalline HfO₂ with an oxide layer of 75% Ga and 25% W", "family": "dipole layers between amorphous silica and largely crystalline hafnia", "design": {"dopant": "W", "codopant": "Ga", "share": 75}, "added_cations_1e14_per_cm2": {"Ga": 5.44, "W": 1.81}, "method": "Learned potentials made this structure. NEP89 quenched the two films, and PET-MAD relaxed them, and then, with every mass set to 25 u, melted the middle of the stack at 5000 K, held it at 3200 K for 4.5 ps, cooled it to 1400 K in 9 ps and then to 100 K, and relaxed it. r²SCAN at 500 eV (PAW, Γ point, dipole correction) then relaxed it for up to 12 steps, towards 0.12 eV/Å. Atoms tagged 0 stayed where the potentials put them, and those tagged 2 moved as one body. The undoped stacks' and crystalline oxides' values were calculated beforehand in the DFT code, with the same PAW files. A threshold shift is the vacuum step of a blank, which is the same stack with a layer of HfO₂, less this stack's.", "check_against_measurements": "This method missed its check: for six elements, differences between mean shifts were 0.32 V off, where 0.25 was allowed and predicting no change gives 0.44. That supports a large change's direction, and not its size. The other quantities are unchecked. No measured shift was compared for Ga. No measured shift was compared for W.", "limits": "There is no silicon channel, gate metal or fixed charge, and the layer was put at the interface by hand. The potentials have no explicit long-range electrostatics. PET-MAD's energies favour large dipoles more than r²SCAN's do, so it probably exaggerates differences between layers. The slab's free faces can set its gap. The melt's height is fixed by an assumed volume for each oxide, which the added thickness mostly repeats.", "note": "This is one small glass. Its step scatters from glass to glass by 0.6 to 1.2 V, depending on the layer, so only the mean of many is a prediction. A state's shares are as the DFT code divides it among the atoms, and another division would give other shares.", "zero_of_the_shifts": "The blank only adds HfO₂ to HfO₂, which should shift nothing, yet its vacuum step lies 0.26 ± 0.05 V from that of the stack with no layer, for an unknown cause. So the zero of these shifts is unsure by about that much, and those from the blank were mostly more negative than the measured ones.", "threshold_shift_of_all_cells_V": {"mean": 0.185, "standard_error": 0.071, "cells": 127, "mean_from_the_stack_with_no_layer": 0.453}, "r2SCAN": {"vacuum_step_hafnia_less_silica_eV": -3.266, "slab_gap_eV": 2.046, "highest_filled_state_shares": {"Si": 0.04, "O": 0.96, "Hf": 0.0, "Ga": 0.01, "W": 0.0}, "lowest_empty_state_shares": {"Si": 0.0, "O": 0.37, "Hf": 0.1, "Ga": 0.0, "W": 0.53}, "threshold_shift_V": 1.894, "largest_force_left_eV_per_angstrom": 0.34, "dopants": {"Ga": {"effective_coordination_number": 3.92, "oxygen_bond_angstrom": 1.869, "share_of_its_oxygens_on_Si": 0.48, "share_of_its_oxygens_on_Hf": 0.52}, "W": {"effective_coordination_number": 4.63, "oxygen_bond_angstrom": 1.855, "share_of_its_oxygens_on_Si": 0.45, "share_of_its_oxygens_on_Hf": 0.36}}, "Si_O_Si_bridges": 41, "oxygens_on_one_Si": 15, "O_O_bonds": 0}, "structure_from_the_learned_potentials": {"cell_angstrom": [10.5, 10.5, 29.0], "elements": "Si Si Si O Si O Si O O O O Si Si Si Si O O Si O Si Si O O Si O Si O O Si O O Si O Si O Si Si O Si Si Si O O O O O O O O Si O O O O Si O O O O O O O O O O O O O O O O O O Hf Hf O O O O O O O O O Hf O O O O O O O O Hf O O O Hf O Hf O O Hf O Hf Hf Hf O O O Hf O O Hf Hf O O Hf O O Hf Hf O O O Hf Hf O O Hf Hf O Hf O O O O Hf Hf O O Hf O O Ga O O O Ga O O Ga W Ga O O O O O Ga O O O W Ga O O", "tags": "10111100011101110101110110100110100001000111000001010100100100000101011121111211211122212221211122121122112222222211222211212111121121211212122111111111111111111111111", "positions_angstrom": [[3.033, 6.553, 11.306], [4.583, 10.281, 6.105], [5.836, 7.347, 11.09], [0.467, 0.516, 11.185], [1.058, 7.693, 13.332], [8.266, 4.523, 12.604], [7.96, 3.932, 8.491], [3.571, 0.845, 5.347], [2.392, 4.998, 7.609], [6.39, 8.827, 11.42], [5.763, 7.136, 9.505], [7.298, 4.586, 11.339], [2.43, 1.911, 5.864], [6.812, 10.328, 11.855], [5.328, 2.29, 10.542], [2.861, 0.66, 9.75], [4.439, 0.126, 7.708], [1.74, 3.959, 11.896], [9.932, 1.533, 7.363], [4.518, 3.17, 16.384], [9.611, 10.303, 10.749], [4.385, 7.268, 11.8], [4.771, 2.489, 8.886], [1.916, 1.14, 10.973], [6.026, 3.623, 11.07], [3.667, 1.329, 8.51], [3.118, 6.497, 9.695], [2.744, 3.464, 5.436], [8.448, 7.494, 6.662], [4.392, 6.866, 18.164], [6.241, 0.937, 10.745], [3.612, 7.319, 6.392], [0.392, 4.684, 12.063], [7.721, 10.218, 5.924], [0.664, 5.128, 5.743], [2.115, 6.365, 8.441], [6.062, 6.389, 8.131], [5.044, 2.618, 13.992], [2.249, 4.91, 5.984], [8.604, 1.15, 8.217], [9.87, 1.815, 5.76], [4.159, 2.168, 11.683], [10.091, 8.919, 10.1], [9.044, 6.628, 10.548], [9.361, 3.34, 5.422], [0.924, 1.578, 5.295], [7.606, 2.42, 8.032], [9.434, 7.773, 7.94], [8.337, 8.736, 5.622], [9.893, 7.426, 9.466], [4.711, 6.505, 7.27], [6.224, 0.196, 13.322], [7.852, 10.403, 7.536], [1.003, 9.268, 13.715], [9.651, 4.77, 6.166], [9.295, 4.494, 7.738], [0.692, 6.503, 9.155], [6.132, 10.405, 5.578], [3.072, 6.178, 5.336], [7.038, 6.747, 17.966], [4.128, 8.732, 5.806], [7.008, 7.414, 7.356], [8.808, 6.131, 5.832], [6.715, 4.896, 8.12], [2.352, 7.602, 7.402], [0.531, 1.276, 15.854], [8.712, 0.802, 5.18], [1.8, 7.422, 11.899], [2.51, 1.845, 7.491], [8.964, 0.844, 9.706], [6.657, 6.065, 11.571], [8.224, 4.113, 10.059], [8.701, 1.622, 23.746], [3.074, 6.728, 19.688], [8.473, 10.446, 19.664], [4.595, 1.568, 20.118], [6.712, 3.366, 18.347], [8.671, 3.373, 21.792], [2.016, 4.917, 19.751], [8.087, 1.692, 15.097], [1.016, 8.608, 23.82], [7.258, 1.541, 19.989], [7.28, 5.236, 19.905], [0.874, 4.811, 16.35], [4.825, 5.11, 22.276], [8.704, 8.614, 23.756], [8.668, 10.361, 21.8], [10.055, 7.127, 13.317], [5.945, 3.363, 21.98], [3.455, 1.614, 23.758], [8.674, 6.872, 21.791], [7.529, 0.427, 17.739], [0.701, 6.866, 21.991], [3.116, 3.178, 19.735], [7.26, 8.746, 19.554], [9.402, 7.435, 17.786], [3.456, 8.605, 23.746], [7.415, 6.863, 23.372], [1.456, 2.917, 18.127], [10.081, 5.118, 22.278], [5.181, 4.629, 16.471], [4.717, 10.258, 18.22], [7.409, 3.368, 23.372], [3.422, 6.844, 21.798], [8.428, 6.926, 19.665], [3.282, 10.304, 19.735], [10.081, 8.613, 22.289], [3.415, 10.367, 21.802], [3.416, 3.354, 21.792], [3.454, 5.101, 23.752], [10.081, 1.616, 22.284], [1.014, 1.616, 23.815], [1.011, 5.116, 23.81], [7.412, 10.365, 23.38], [5.634, 8.476, 18.357], [2.068, 8.496, 19.83], [0.693, 3.366, 21.994], [2.166, 10.361, 23.39], [6.265, 8.611, 23.804], [0.694, 10.363, 22.006], [8.244, 3.39, 19.708], [5.768, 5.148, 18.354], [6.26, 5.114, 23.802], [6.377, 8.574, 16.416], [8.701, 5.122, 23.743], [0.473, 4.782, 18.389], [5.876, 1.516, 18.402], [2.08, 1.539, 20.23], [9.942, 10.49, 18.187], [2.164, 6.858, 23.383], [0.682, 8.739, 18.376], [4.543, 8.535, 20.155], [4.824, 1.615, 22.282], [1.875, 10.468, 18.296], [6.262, 1.621, 23.805], [9.808, 1.644, 20.131], [9.842, 5.383, 20.014], [4.832, 8.609, 22.28], [9.047, 0.604, 16.31], [5.94, 10.364, 21.996], [9.805, 8.627, 20.093], [2.165, 3.362, 23.381], [5.947, 6.86, 21.982], [4.528, 5.012, 20.021], [6.4, 1.508, 14.561], [5.537, 1.863, 16.301], [8.051, 6.53, 15.262], [2.102, 3.11, 13.337], [0.726, 1.352, 18.931], [1.991, 6.849, 14.428], [4.169, 2.941, 18.025], [9.509, 5.827, 12.174], [8.011, 7.758, 16.409], [1.595, 10.118, 15.162], [8.931, 9.212, 15.728], [2.566, 0.601, 12.388], [3.106, 3.036, 15.611], [2.978, 4.987, 11.761], [9.431, 3.534, 18.156], [1.374, 2.966, 16.151], [1.489, 6.715, 18.016], [3.128, 0.607, 14.778], [1.28, 8.709, 16.411], [3.44, 1.873, 13.458], [1.472, 6.709, 16.094], [8.454, 10.274, 11.894], [1.728, 2.752, 10.812]]}, "structure_after_r2SCAN": {"cell_angstrom": [10.5, 10.5, 29.0], "elements": "Si Si Si O Si O Si O O O O Si Si Si Si O O Si O Si Si O O Si O Si O O Si O O Si O Si O Si Si O Si Si Si O O O O O O O O Si O O O O Si O O O O O O O O O O O O O O O O O O Hf Hf O O O O O O O O O Hf O O O O O O O O Hf O O O Hf O Hf O O Hf O Hf Hf Hf O O O Hf O O Hf Hf O O Hf O O Hf Hf O O O Hf Hf O O Hf Hf O Hf O O O O Hf Hf O O Hf O O Ga O O O Ga O O Ga W Ga O O O O O Ga O O O W Ga O O", "tags": "10111100011101110101110110100110100001000111000001010100100100000101011121111211211122212221211122121122112222222211222211212111121121211212122111111111111111111111111", "positions_angstrom": [[3.114, 6.513, 11.266], [4.583, 10.281, 6.105], [5.895, 7.285, 11.102], [0.53, 0.495, 11.249], [1.176, 7.612, 13.245], [8.374, 4.461, 12.574], [7.96, 3.932, 8.491], [3.571, 0.845, 5.347], [2.392, 4.998, 7.609], [6.466, 8.767, 11.376], [5.786, 7.074, 9.531], [7.4, 4.566, 11.317], [2.43, 1.911, 5.864], [6.879, 10.278, 11.709], [5.451, 2.254, 10.45], [2.921, 0.723, 9.827], [4.439, 0.126, 7.708], [1.897, 3.947, 12.102], [9.932, 1.533, 7.363], [5.236, 2.918, 15.971], [9.688, 10.3, 10.716], [4.441, 7.246, 11.806], [4.771, 2.489, 8.886], [1.961, 1.156, 11.06], [6.159, 3.577, 10.965], [3.667, 1.329, 8.51], [3.165, 6.437, 9.666], [2.744, 3.464, 5.436], [8.448, 7.494, 6.662], [5.077, 6.55, 18.006], [6.3, 0.858, 10.581], [3.612, 7.319, 6.392], [0.548, 4.633, 12.447], [7.721, 10.218, 5.924], [0.664, 5.128, 5.743], [2.115, 6.365, 8.441], [6.062, 6.389, 8.131], [5.527, 2.609, 14.182], [2.249, 4.91, 5.984], [8.604, 1.15, 8.217], [9.87, 1.815, 5.76], [4.452, 2.159, 11.802], [10.17, 8.928, 10.062], [9.119, 6.624, 10.589], [9.361, 3.34, 5.422], [0.924, 1.578, 5.295], [7.606, 2.42, 8.032], [9.434, 7.773, 7.94], [8.337, 8.736, 5.622], [9.919, 7.424, 9.461], [4.711, 6.505, 7.27], [6.252, 0.238, 13.14], [7.852, 10.403, 7.536], [1.3, 9.164, 13.714], [9.651, 4.77, 6.166], [9.295, 4.494, 7.738], [0.707, 6.493, 9.163], [6.132, 10.405, 5.578], [3.072, 6.178, 5.336], [7.701, 6.411, 17.826], [4.128, 8.732, 5.806], [7.008, 7.414, 7.356], [8.808, 6.131, 5.832], [6.715, 4.896, 8.12], [2.352, 7.602, 7.402], [1.095, 1.047, 15.762], [8.712, 0.802, 5.18], [1.852, 7.378, 11.781], [2.51, 1.845, 7.491], [9.047, 0.862, 9.694], [6.71, 6.012, 11.613], [8.326, 4.128, 10.036], [9.406, 1.314, 23.572], [3.773, 6.432, 19.522], [9.149, 10.145, 19.478], [5.293, 1.301, 19.932], [7.495, 3.06, 18.11], [9.376, 3.064, 21.618], [2.713, 4.636, 19.616], [8.626, 1.208, 14.844], [1.721, 8.3, 23.646], [7.954, 1.247, 19.821], [7.958, 4.904, 19.739], [1.497, 4.577, 16.224], [5.53, 4.802, 22.102], [9.409, 8.306, 23.582], [9.373, 10.053, 21.626], [10.132, 7.201, 13.209], [6.65, 3.055, 21.806], [4.16, 1.306, 23.584], [9.379, 6.564, 21.616], [8.203, 0.136, 17.577], [1.406, 6.558, 21.816], [3.834, 2.904, 19.527], [7.957, 8.429, 19.377], [10.095, 7.028, 17.635], [4.161, 8.297, 23.572], [8.12, 6.555, 23.198], [2.168, 2.656, 17.988], [10.786, 4.81, 22.103], [5.903, 4.375, 16.212], [5.423, 9.957, 18.081], [8.114, 3.06, 23.198], [4.127, 6.535, 21.624], [9.09, 6.594, 19.497], [3.977, 10.021, 19.559], [10.786, 8.305, 22.115], [4.12, 10.059, 21.627], [4.121, 3.046, 21.618], [4.159, 4.793, 23.578], [10.786, 1.307, 22.11], [1.719, 1.308, 23.64], [1.716, 4.808, 23.636], [8.117, 10.057, 23.206], [6.317, 8.155, 18.189], [2.78, 8.218, 19.672], [1.398, 3.057, 21.82], [2.871, 10.053, 23.216], [6.97, 8.303, 23.63], [1.399, 10.055, 21.832], [8.954, 3.092, 19.525], [6.4, 4.762, 18.129], [6.965, 4.806, 23.627], [7.053, 8.225, 16.267], [9.406, 4.814, 23.569], [1.173, 4.511, 18.266], [6.55, 1.262, 18.216], [2.795, 1.251, 20.05], [10.612, 10.164, 18.012], [2.869, 6.549, 23.209], [1.371, 8.45, 18.242], [5.245, 8.226, 19.998], [5.529, 1.307, 22.108], [2.552, 10.182, 18.141], [6.967, 1.312, 23.631], [10.519, 1.319, 19.966], [10.518, 5.047, 19.881], [5.537, 8.301, 22.105], [9.658, 0.257, 16.111], [6.645, 10.056, 21.822], [10.504, 8.308, 19.931], [2.87, 3.053, 23.207], [6.652, 6.552, 21.807], [5.221, 4.706, 19.873], [6.906, 1.307, 14.417], [6.18, 1.536, 16.184], [8.666, 6.109, 15.156], [2.478, 3.087, 13.486], [1.422, 1.076, 18.746], [2.089, 6.616, 14.217], [4.949, 2.83, 17.835], [9.635, 5.769, 12.181], [8.673, 7.369, 16.27], [2.196, 9.878, 15.064], [9.601, 8.829, 15.633], [2.672, 0.7, 12.474], [3.653, 2.698, 15.561], [3.101, 4.967, 11.785], [10.17, 3.21, 17.996], [1.899, 2.742, 16.005], [2.181, 6.438, 17.884], [3.713, 0.35, 14.664], [2.014, 8.434, 16.296], [3.811, 1.8, 13.494], [1.995, 6.463, 15.95], [8.505, 10.246, 11.836], [1.817, 2.767, 10.995]]}, "run_times": ["melt and quench of 2 cells with the learned potential PET-MAD, 64 runs (167 atoms): 2,090 to 6,713 s each on 4 vCPUs (AMD EPYC, Intel Xeon).", "r²SCAN relaxation, 127 runs (167 atoms): 114 to 1,337 s each on 16 vCPUs (AMD EPYC, Intel Xeon).", "HSE06 single point, 4 runs (167 atoms): 432 to 1,443 s each on 16 vCPUs (AMD EPYC, Intel Xeon)."]}